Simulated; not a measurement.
{"material": "amorphous SiO₂/largely crystalline HfO₂ with an oxide layer of 75% Lu and 25% Rb", "family": "dipole layers between amorphous silica and largely crystalline hafnia", "design": {"dopant": "Rb", "codopant": "Lu", "share": 75}, "added_cations_1e14_per_cm2": {"Lu": 5.44, "Rb": 1.81}, "method": "Learned potentials made this structure. NEP89 quenched the two films, and PET-MAD relaxed them, and then, with every mass set to 25 u, melted the middle of the stack at 5000 K, held it at 3200 K for 4.5 ps, cooled it to 1400 K in 9 ps and then to 100 K, and relaxed it. r²SCAN at 500 eV (PAW, Γ point, dipole correction) then relaxed it for up to 12 steps, towards 0.12 eV/Å. Atoms tagged 0 stayed where the potentials put them, and those tagged 2 moved as one body. The undoped stacks' and crystalline oxides' values were calculated beforehand in the DFT code, with the same PAW files. A threshold shift is the vacuum step of a blank, which is the same stack with a layer of HfO₂, less this stack's.", "check_against_measurements": "This method missed its check: for six elements, differences between mean shifts were 0.32 V off, where 0.25 was allowed and predicting no change gives 0.44. That supports a large change's direction, and not its size. The other quantities are unchecked. No measured shift was compared for Lu. No measured shift was compared for Rb.", "limits": "There is no silicon channel, gate metal or fixed charge, and the layer was put at the interface by hand. The potentials have no explicit long-range electrostatics. PET-MAD's energies favour large dipoles more than r²SCAN's do, so it probably exaggerates differences between layers. The slab's free faces can set its gap. The melt's height is fixed by an assumed volume for each oxide, which the added thickness mostly repeats.", "note": "This is one small glass. Its step scatters from glass to glass by 0.6 to 1.2 V, depending on the layer, so only the mean of many is a prediction. A state's shares are as the DFT code divides it among the atoms, and another division would give other shares.", "zero_of_the_shifts": "The blank only adds HfO₂ to HfO₂, which should shift nothing, yet its vacuum step lies 0.26 ± 0.05 V from that of the stack with no layer, for an unknown cause. So the zero of these shifts is unsure by about that much, and those from the blank were mostly more negative than the measured ones.", "threshold_shift_of_all_cells_V": {"mean": -0.663, "standard_error": 0.092, "cells": 127, "mean_from_the_stack_with_no_layer": -0.401}, "r2SCAN": {"vacuum_step_hafnia_less_silica_eV": -0.287, "slab_gap_eV": 3.983, "highest_filled_state_shares": {"O": 0.81, "Si": 0.01, "Hf": 0.01, "Rb": 0.01, "Lu": 0.16}, "lowest_empty_state_shares": {"O": 0.66, "Si": 0.29, "Hf": 0.01, "Rb": 0.02, "Lu": 0.03}, "threshold_shift_V": -1.257, "largest_force_left_eV_per_angstrom": 0.661, "dopants": {"Lu": {"effective_coordination_number": 4.91, "oxygen_bond_angstrom": 2.205, "share_of_its_oxygens_on_Si": 0.56, "share_of_its_oxygens_on_Hf": 0.52}, "Rb": {"effective_coordination_number": 7.38, "oxygen_bond_angstrom": 2.923, "share_of_its_oxygens_on_Si": 0.87, "share_of_its_oxygens_on_Hf": 0.13}}, "Si_O_Si_bridges": 40, "oxygens_on_one_Si": 16, "O_O_bonds": 0}, "structure_from_the_learned_potentials": {"cell_angstrom": [10.5, 10.5, 29.0], "elements": "O Si Si Si O O O Si O O O O O O O Si O O Si Si O O Si O O Si O O Si O Si O Si O Si O O O Si O O O O O Si Si O O O Si O O O O Si O O Si O O O O O Si O Si O Si Si Si O O O O O Hf O Hf O O Hf Hf Hf Hf Hf O O O Hf O O O O Hf O Hf O O O O O O O O O O O O O Hf O Hf Hf O Hf Hf O O O O Hf Hf O O O Hf O O Hf O Hf Hf Hf O O O Hf O O O O Hf O O O Rb O O Rb O O O O Lu O Lu Lu Lu O Lu Lu O", "tags": "111010100110101011000100100011101000011111101111011010101000010100111010111121111111212121222221221212221222122122211111211122211122221122122121111111111111111111", "positions_angstrom": [[8.766, 6.738, 12.828], [5.56, 9.112, 10.017], [5.248, 4.523, 14.58], [6.634, 8.382, 7.441], [2.202, 8.924, 15.719], [3.826, 2.789, 8.756], [7.704, 1.73, 12.979], [9.465, 2.589, 8.208], [0.504, 2.255, 7.745], [0.189, 8.088, 13.843], [4.545, 7.825, 9.783], [0.215, 10.23, 7.702], [4.946, 0.06, 9.969], [9.564, 5.928, 6.021], [5.434, 3.592, 15.942], [0.152, 10.073, 6.067], [5.896, 8.182, 14.063], [6.469, 5.582, 14.806], [8.408, 1.641, 5.772], [4.251, 2.934, 7.216], [5.741, 6.997, 7.442], [2.962, 1.584, 11.707], [5.97, 5.375, 7.363], [7.142, 5.053, 6.3], [8.132, 5.307, 10.596], [5.689, 0.572, 6.034], [8.088, 7.968, 6.897], [10.138, 7.206, 8.332], [1.398, 1.786, 11.413], [3.927, 7.673, 12.224], [7.479, 4.02, 9.851], [8.391, 1.663, 7.406], [1.478, 5.028, 11.206], [6.766, 9.087, 8.883], [2.854, 0.858, 6.079], [1.548, 0.157, 5.407], [4.211, 0.313, 5.364], [1.082, 1.037, 9.926], [0.469, 7.125, 9.733], [6.247, 6.333, 12.153], [3.018, 5.602, 10.938], [8.632, 2.785, 9.66], [0.618, 5.523, 9.92], [4.683, 4.481, 6.917], [10.322, 7.174, 12.598], [5.568, 7.776, 12.544], [6.225, 8.851, 11.498], [6.481, 3.175, 10.953], [3.076, 2.492, 6.154], [6.832, 3.837, 16.756], [10.213, 7.792, 11.037], [6.43, 4.784, 8.799], [0.873, 5.891, 12.478], [9.149, 4.119, 7.812], [7.753, 5.724, 12.132], [2.651, 0.53, 7.69], [5.526, 3.438, 13.352], [9.586, 7.378, 6.798], [9.504, 0.503, 5.373], [8.792, 3.213, 5.373], [6.974, 1.133, 5.183], [1.291, 3.448, 11.301], [6.045, 9.573, 6.528], [2.74, 10.355, 16.295], [5.433, 1.809, 7.07], [8.686, 4.574, 6.318], [0.332, 1.21, 12.45], [6.939, 3.057, 12.622], [3.348, 7.207, 10.714], [1.196, 0.878, 8.323], [7.919, 4.31, 12.89], [10.424, 8.464, 5.901], [4.88, 7.795, 20.127], [4.736, 7.011, 16.433], [1.281, 2.532, 20.105], [6.649, 9.28, 19.56], [10.134, 1.19, 22.002], [3.176, 3.849, 19.629], [1.533, 0.941, 16.241], [10.185, 2.654, 17.943], [1.399, 6.45, 18.535], [10.065, 3.852, 19.703], [10.166, 9.252, 19.707], [3.116, 9.189, 19.716], [6.634, 4.969, 23.39], [10.074, 5.312, 18.183], [4.886, 8.921, 23.755], [3.111, 5.284, 18.094], [4.886, 7.553, 22.284], [1.402, 10.369, 19.947], [3.13, 3.719, 21.804], [6.634, 6.437, 21.996], [10.138, 3.718, 21.807], [10.134, 4.968, 23.393], [3.132, 1.189, 21.999], [8.512, 0.982, 17.762], [4.881, 3.672, 23.755], [1.387, 8.918, 23.756], [0.218, 3.235, 14.649], [10.133, 6.437, 22.0], [10.27, 10.437, 18.009], [1.386, 3.671, 23.767], [1.383, 0.86, 23.817], [8.384, 0.864, 23.816], [8.527, 7.202, 16.282], [8.38, 6.116, 23.814], [6.641, 3.716, 21.807], [4.885, 0.862, 23.809], [1.087, 6.399, 16.308], [4.885, 2.303, 22.284], [6.642, 8.966, 21.801], [6.57, 7.296, 15.731], [1.383, 7.552, 22.282], [1.383, 6.114, 23.814], [8.385, 7.555, 22.282], [8.434, 6.626, 18.445], [4.869, 10.28, 19.65], [6.74, 10.475, 17.834], [8.4, 2.587, 20.136], [8.399, 7.825, 20.089], [10.134, 10.215, 23.387], [1.344, 1.291, 18.372], [1.349, 7.787, 20.171], [4.998, 5.034, 19.764], [3.136, 6.438, 22.0], [6.636, 10.218, 23.386], [10.136, 8.967, 21.8], [1.378, 4.999, 19.922], [6.661, 3.789, 19.754], [2.897, 10.327, 17.972], [1.383, 2.305, 22.291], [8.386, 2.307, 22.289], [3.133, 10.214, 23.386], [8.389, 3.672, 23.766], [6.742, 5.209, 17.673], [8.884, 0.568, 15.887], [3.133, 4.967, 23.391], [6.638, 1.189, 21.997], [4.952, 2.555, 20.11], [4.886, 6.114, 23.817], [8.388, 8.921, 23.758], [4.756, 6.573, 18.473], [3.133, 8.966, 21.799], [3.047, 7.745, 18.299], [10.214, 7.844, 18.19], [8.749, 10.404, 10.884], [4.193, 0.43, 15.953], [8.21, 3.663, 15.99], [2.828, 2.477, 14.389], [6.616, 7.726, 18.111], [6.771, 2.642, 17.92], [3.059, 2.476, 18.178], [8.255, 5.111, 19.827], [4.867, 1.155, 17.946], [1.989, 7.762, 9.951], [10.191, 4.291, 16.236], [10.448, 8.351, 15.987], [4.527, 1.973, 10.443], [8.412, 10.335, 19.678], [9.561, 1.659, 14.164], [2.918, 6.884, 15.365], [3.806, 5.176, 14.434]]}, "structure_after_r2SCAN": {"cell_angstrom": [10.5, 10.5, 29.0], "elements": "O Si Si Si O O O Si O O O O O O O Si O O Si Si O O Si O O Si O O Si O Si O Si O Si O O O Si O O O O O Si Si O O O Si O O O O Si O O Si O O O O O Si O Si O Si Si Si O O O O O Hf O Hf O O Hf Hf Hf Hf Hf O O O Hf O O O O Hf O Hf O O O O O O O O O O O O O Hf O Hf Hf O Hf Hf O O O O Hf Hf O O O Hf O O Hf O Hf Hf Hf O O O Hf O O O O Hf O O O Rb O O Rb O O O O Lu O Lu Lu Lu O Lu Lu O", "tags": "111010100110101011000100100011101000011111101111011010101000010100111010111121111111212121222221221212221222122122211111211122211122221122122121111111111111111111", "positions_angstrom": [[8.904, 6.19, 12.915], [5.508, 9.137, 9.984], [4.75, 3.941, 14.015], [6.634, 8.382, 7.441], [1.786, 8.097, 15.236], [3.826, 2.789, 8.756], [7.687, 1.409, 12.661], [9.465, 2.589, 8.208], [0.504, 2.255, 7.745], [-0.31, 8.252, 13.581], [4.453, 7.881, 9.687], [0.215, 10.23, 7.702], [4.922, 0.096, 9.96], [9.564, 5.928, 6.021], [4.844, 2.998, 15.368], [0.152, 10.073, 6.067], [5.772, 7.971, 13.979], [5.842, 5.108, 14.268], [8.408, 1.641, 5.772], [4.251, 2.934, 7.216], [5.741, 6.997, 7.442], [2.83, 1.451, 11.775], [5.97, 5.375, 7.363], [7.142, 5.053, 6.3], [8.193, 5.144, 10.57], [5.689, 0.572, 6.034], [8.088, 7.968, 6.897], [10.138, 7.206, 8.332], [1.29, 1.715, 11.455], [3.908, 7.514, 12.119], [7.509, 3.933, 9.75], [8.391, 1.663, 7.406], [1.52, 4.971, 11.225], [6.766, 9.087, 8.883], [2.854, 0.858, 6.079], [1.548, 0.157, 5.407], [4.211, 0.313, 5.364], [1.037, 1.04, 9.913], [0.408, 7.02, 9.732], [6.348, 6.32, 11.966], [3.018, 5.531, 10.781], [8.71, 2.73, 9.654], [0.564, 5.434, 9.985], [4.683, 4.481, 6.917], [10.198, 7.102, 12.519], [5.532, 7.672, 12.434], [6.144, 8.822, 11.459], [6.524, 3.02, 10.732], [3.076, 2.492, 6.154], [6.236, 3.006, 16.229], [10.017, 7.618, 10.967], [6.43, 4.784, 8.799], [1.025, 6.014, 12.516], [9.149, 4.119, 7.812], [7.719, 5.494, 12.074], [2.651, 0.53, 7.69], [5.32, 2.877, 12.841], [9.586, 7.378, 6.798], [9.504, 0.503, 5.373], [8.792, 3.213, 5.373], [6.974, 1.133, 5.183], [1.25, 3.412, 11.401], [6.045, 9.573, 6.528], [2.144, 9.547, 15.819], [5.433, 1.809, 7.07], [8.686, 4.574, 6.318], [0.182, 1.073, 12.391], [6.89, 2.727, 12.374], [3.314, 7.157, 10.615], [1.196, 0.878, 8.323], [7.702, 4.06, 12.84], [10.424, 8.464, 5.901], [4.148, 6.829, 19.613], [4.023, 6.179, 15.894], [0.62, 1.608, 19.646], [5.933, 8.343, 19.12], [9.409, 0.221, 21.498], [2.43, 2.953, 19.104], [0.713, -0.113, 15.729], [9.411, 1.493, 17.677], [0.645, 5.536, 17.89], [9.334, 2.915, 19.139], [9.49, 8.236, 19.258], [2.403, 8.234, 19.227], [5.909, 4.0, 22.887], [9.299, 4.322, 17.438], [4.161, 7.952, 23.252], [2.384, 4.367, 17.542], [4.161, 6.584, 21.781], [0.71, 9.417, 19.518], [2.405, 2.75, 21.301], [5.909, 5.468, 21.492], [9.413, 2.75, 21.304], [9.409, 3.999, 22.89], [2.407, 0.221, 21.496], [7.852, 0.068, 17.46], [4.156, 2.703, 23.252], [0.662, 7.949, 23.253], [-0.293, 2.954, 14.494], [9.408, 5.469, 21.497], [9.624, 9.433, 17.59], [0.661, 2.702, 23.264], [0.658, -0.108, 23.314], [7.659, -0.105, 23.312], [7.877, 6.398, 15.826], [7.656, 5.147, 23.311], [5.916, 2.748, 21.304], [4.16, -0.107, 23.306], [0.386, 5.725, 15.732], [4.16, 1.334, 21.78], [5.917, 7.997, 21.298], [5.934, 6.673, 15.445], [0.658, 6.584, 21.778], [0.658, 5.145, 23.311], [7.66, 6.586, 21.779], [7.738, 5.686, 17.954], [4.15, 9.325, 19.235], [6.014, 9.605, 17.444], [7.616, 1.608, 19.626], [7.67, 6.863, 19.619], [9.409, 9.246, 22.884], [0.638, 0.354, 17.999], [0.631, 6.805, 19.656], [4.298, 4.092, 19.156], [2.411, 5.47, 21.496], [5.912, 9.249, 22.883], [9.411, 7.998, 21.297], [0.588, 4.058, 19.286], [5.954, 2.862, 19.263], [2.216, 9.455, 17.503], [0.658, 1.336, 21.788], [7.661, 1.338, 21.785], [2.408, 9.245, 22.883], [7.664, 2.704, 23.262], [6.188, 4.395, 17.117], [8.353, -0.369, 15.57], [2.408, 3.998, 22.888], [5.913, 0.22, 21.493], [4.24, 1.612, 19.573], [4.161, 5.146, 23.314], [7.663, 7.952, 23.254], [3.984, 5.668, 17.904], [2.408, 7.997, 21.296], [2.3, 6.837, 17.784], [9.483, 6.908, 17.716], [8.807, 10.272, 10.666], [3.52, -0.186, 15.562], [7.593, 2.816, 15.424], [2.226, 2.072, 14.657], [5.91, 6.854, 17.643], [6.069, 1.802, 17.364], [2.288, 1.592, 17.665], [7.606, 4.149, 19.329], [4.181, 0.294, 17.618], [1.892, 7.703, 9.973], [9.153, 4.476, 15.219], [9.803, 8.259, 15.706], [4.407, 1.986, 10.552], [7.739, 9.366, 19.217], [9.327, 1.17, 14.139], [2.195, 6.07, 14.728], [3.291, 4.477, 13.673]]}, "run_times": ["melt and quench of 2 cells with the learned potential PET-MAD, 64 runs (162 atoms): 2,003 to 5,338 s each on 4 vCPUs (AMD EPYC, Intel Xeon).", "r²SCAN relaxation, 128 runs (162 atoms): 145 to 901 s each on 16 vCPUs (AMD EPYC, Intel Xeon).", "HSE06 single point, 4 runs (162 atoms): 586 to 920 s each on 16 vCPUs (AMD EPYC, Intel Xeon)."]}